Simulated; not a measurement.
{"formula": "C6H5NO4S", "space_group": "P2_1/c", "property": "spin–orbit splittings at the band edges", "method": {"name": "r²SCAN with spin–orbit coupling", "program": "dft", "known_error": "In our tests on 11 semiconductors with no atom heavier than tellurium, r²SCAN's split-off energies were typically 5% under the measured ones (in Carrier and Wei, arXiv:cond-mat/0403409), while its gaps are usually too narrow, and its spin splittings have had only one test against measurement (Sakano et al., arXiv:1205.3005)."}, "notes": ["The bands, and so the gap, were made self-consistent with spin–orbit coupling, with no atom moved.", "The crystal has an inversion, which with time reversal keeps every level twofold, so no band's spins are split.", "Coordinates of k are in the reciprocal axes of the conventional cell.", "The remaining notes are on the crystal's structure and ground state.", "In a crystal of molecules, the gap in r²SCAN+rVV10 was typically 35 to 45% narrower than by G₀W₀ in our tests."], "structure": {"cell": {"a": 4.637, "b": 5.701, "c": 26.866, "beta": 94.94}, "sites": [["C", "4e", 0.0484, 0.1604, 0.3713], ["C", "4e", 0.1444, 0.02, 0.6183], ["C", "4e", 0.1526, 0.1398, 0.325], ["C", "4e", 0.1559, 0.2536, 0.0392], ["C", "4e", 0.1801, 0.1723, 0.6586], ["C", "4e", 0.2808, 0.0447, 0.5703], ["H", "4e", 0.1096, 0.1971, 0.8966], ["H", "4e", 0.2068, 0.0686, 0.9818], ["H", "4e", 0.2513, 0.6157, 0.0481], ["H", "4e", 0.305, 0.2545, 0.3088], ["H", "4e", 0.514, 0.0745, 0.5762], ["O", "4e", 0.0613, 0.6461, 0.4508], ["O", "4e", 0.2982, 0.2084, 1.0001], ["O", "4e", 0.3744, 0.0231, 0.2042], ["O", "4e", 0.4773, 0.0597, 0.1269], ["N", "4e", 0.3532, 0.1258, 0.1633], ["S", "4e", 0.0156, 0.5957, 0.7924]], "relaxed_in": "r²SCAN+rVV10", "starting_structure": "a measured one from the Crystallography Open Database"}, "values": {"r²SCAN_gap_without_the_coupling_eV": 2.59, "r²SCAN_gap_with_the_coupling_eV": 2.59, "valence_top_at": "zone-boundary point k = (0.5, 0, 0)", "conduction_bottom_at": "zone-boundary point k = (0.5, 0, 0)", "valence_spin_splitting_meV": 0, "valence_spin_splitting_coefficient_α_eV_Å": 0, "conduction_spin_splitting_meV": 0, "conduction_spin_splitting_coefficient_α_eV_Å": 0}, "ground_state": {"method": "r²SCAN+rVV10", "program": "dft", "energy_above_hull_meV_per_atom": 391, "magnetic_order": "none"}, "notes_on_the_results": {"notes": ["Without the coupling, neither edge is a threefold level that lies clear of the other bands, so no split-off energy is given.", "The remaining notes are on the crystal's structure and ground state.", "Its volume ends 5% smaller than in the measured structure from which it began. The calculation leaves out thermal and zero-point expansion."]}, "run_times": {"this_property": ["r²SCAN single point, 2 runs (68 atoms): 13 s (60 k-points) and 16 s (18 k-points) on 16 vCPUs.", "r²SCAN single point with band energies, 2 runs (68 atoms, 18 k-points): 19 s (bands at 52 k-points) and 22 s (bands at 49 k-points) on 16 vCPUs (AMD EPYC).", "r²SCAN+SOC single point with band energies (68 atoms, 18 k-points, with a search for the band edges over many further k-points): 27 s on 16 vCPUs (AMD EPYC).", "Together these used 26 vCPU-minutes."]}}